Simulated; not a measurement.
{"formula": "C17H10F5FeNO", "space_group": "P2_1", "property": "relaxed structure and formation energy", "method": {"name": "r²SCAN+rVV10", "program": "dft", "known_error": "On molecular and organic crystals with hydrogen in our tests, none with a Hubbard U, it put 14 formation energies 0.1 eV per atom below their measured enthalpies, and made volumes 5% too small, on average. Its competing phases and elements may have used any of our builds. Put on one zero, their energies agreed within 0.13 meV per atom in nine of ten, but about one magnetic run in fifty ended in another state."}, "notes": ["The hull is built from a list of measured and predicted phases of these elements, in the same method. Most of those were relaxed by a learned potential and then loosely by DFT, which in a few left the potential's cell as it was.", "In our tests the cohesive energies of 22 transition metals missed by 0.4 eV per atom on average, and a compound carries its elements' errors in proportion.", "The formation energy leaves out zero-point energy, which matters with so much hydrogen.", "The cohesive energy is relative to free atoms, and not to free molecules.", "An organic compound can lie far above the hull and still keep, since its bonds change only over high barriers.", "The groups are judged by their atoms' distances, and leave out bonds to metals.", "A label such as H1 counts that element's sites, in the structure's order.", "Our list of phases has no other structure of this formula, so none was compared."], "caution": "Some of these results are doubtful; see the notes after them.", "values": {"formation_energy_eV_per_atom": -0.28, "energy_above_hull_meV_per_atom": 418, "cohesive_energy_eV_per_atom": 5.18, "band_gap_eV": 1.92, "gap_is_direct": false, "least_direct_gap_eV": 1.93, "density_g_per_cm3": 1.93, "volume_Å3_per_atom": 9.71, "magnetic_order": "none", "covalent_groups_of_non_metals_per_formula_unit": {"C12H5F5NO": 1, "C5H5": 1}, "dimensions_of_bonding": 0, "is_polar": true, "nearest_neighbours_Å": {"H–O": 0.99, "H–C": 1.08, "N–C": 1.3, "C–F": 1.33, "C–O": 1.35, "C–C": 1.38, "Fe–C": 2.0}, "neighbours": {"N": "2 C at 1.30 and 1.38 Å (123° apart)", "H1, H2, H3, H5, H6, H7, H8, H9 and H10": "1 C at 1.08 to 1.09 Å", "H4": "1 O at 0.99 Å, facing 1 N at 1.89 Å (O–H···N 144°)", "Fe": "10 C at 2.00 to 2.07 Å", "C1": "1 O at 1.35 Å, 2 C at 1.42 and 1.44 Å and 1 Fe at 2.07 Å", "C2, C3, C4, C6, C10, C12, C13 and C15": "1 H at 1.08 Å, 2 C at 1.42 to 1.44 Å (C–C–C 108 to 109°) and 1 Fe at 2.00 to 2.05 Å", "C5, C8, C14, C16 and C17": "1 F at 1.33 to 1.34 Å and 2 C at 1.38 to 1.40 Å", "C7": "3 C (1 at 1.43 and 2 at 1.44 Å) and 1 Fe at 2.04 Å", "C9": "1 N at 1.38 Å and 2 C at 1.40 Å", "C11": "1 H at 1.09 Å, 1 N at 1.30 Å and 1 C at 1.43 Å (N–C–C 119°)", "O": "1 H at 0.99 Å and 1 C at 1.35 Å", "F1, F2, F3, F4 and F5": "1 C at 1.33 to 1.34 Å"}, "lowest_mixture_of_other_formulas": [{"formula": "C", "share_of_atoms": 0.464}, {"formula": "NH4FeF4", "space_group": "P4_2/mbc", "share_of_atoms": 0.286, "formation_energy_eV_per_atom": -1.662, "structure_is_by_analogy": true}, {"formula": "(H3O)F", "space_group": "Pnma", "share_of_atoms": 0.143, "formation_energy_eV_per_atom": -1.363, "structure_is_from": "the Materials Project"}, {"formula": "CH4", "space_group": "I-43m", "share_of_atoms": 0.107, "formation_energy_eV_per_atom": -0.258, "structure_is_from": "the Materials Project"}], "energy_above_that_mixture_meV_per_atom": 418}, "structure": {"cell": {"a": 5.988, "b": 9.833, "c": 11.564, "beta": 93.67}, "sites": [["N", "2a", 0.1455, 0.0011, 0.253], ["H", "2a", 0.0549, 0.0549, 0.6515], ["H", "2a", -0.0479, 0.3757, 0.1725], ["H", "2a", 0.1124, 0.586, 0.9086], ["H", "2a", 0.1301, 0.4079, 0.7649], ["H", "2a", 0.2625, 0.1209, 0.9773], ["H", "2a", 0.3468, 0.6786, 0.3703], ["H", "2a", 0.3938, 0.0736, 0.7893], ["H", "2a", 0.4261, 0.7602, -0.0029], ["H", "2a", 0.3573, 0.3873, 0.0864], ["H", "2a", 0.4454, 0.9424, 0.1807], ["Fe", "2a", 0.1565, 0.6287, 0.1472], ["C", "2a", 0.0693, 0.2861, 0.8832], ["C", "2a", 0.1096, 0.1789, 0.9643], ["C", "2a", 0.0905, 0.6596, 0.976], ["C", "2a", 0.0865, 0.534, 0.298], ["C", "2a", 0.1023, 0.1485, 0.4127], ["C", "2a", 0.09, 0.4388, 0.2051], ["C", "2a", 0.158, 0.8317, 0.1102], ["C", "2a", 0.1671, 0.2531, 0.4876], ["C", "2a", 0.2342, 0.1031, 0.3243], ["C", "2a", 0.2566, 0.7513, 0.0226], ["C", "2a", 0.2655, 0.931, 0.1848], ["C", "2a", 0.3, 0.5982, 0.31], ["C", "2a", 0.3062, 0.4443, 0.1599], ["C", "2a", 0.3719, 0.3164, 0.4775], ["C", "2a", 0.4366, 0.5433, 0.2246], ["C", "2a", 0.437, 0.1728, 0.3151], ["C", "2a", 0.4945, 0.7764, 0.6099], ["O", "2a", 0.2165, 0.34, 0.8125], ["F", "2a", 0.0947, 0.5891, 0.5741], ["F", "2a", 0.0329, 0.2939, 0.5683], ["F", "2a", 0.3008, 0.8398, 0.6224], ["F", "2a", 0.429, 0.6439, 0.7701], ["F", "2a", 0.44, 0.415, 0.5502]], "relaxed_in": "r²SCAN+rVV10", "before_relaxation": {"source": "a measured one from the Crystallography Open Database", "space_group": "P2_1", "cell": {"a": 6.103, "b": 9.886, "c": 12.228, "beta": 95.33}, "sites": [["N", "2a", 0.1676, 0, 0.2465], ["H", "2a", 0.0162, 0.0274, 0.6851], ["H", "2a", 0.0474, 0.3746, 0.1653], ["H", "2a", 0.1197, 0.6013, 0.9249], ["H", "2a", 0.1283, 0.3978, 0.7776], ["H", "2a", 0.2183, 0.1315, 0.9732], ["H", "2a", 0.306, 0.6654, 0.3604], ["H", "2a", 0.4076, 0.1016, 0.763], ["H", "2a", 0.4102, 0.7645, 0.0034], ["H", "2a", 0.4194, 0.4134, 0.1103], ["H", "2a", 0.4356, 0.9471, 0.1831], ["Fe", "2a", 0.1817, 0.6312, 0.1452], ["C", "2a", 0.0451, 0.2868, 0.885], ["C", "2a", 0.0871, 0.1814, 0.9616], ["C", "2a", 0.1041, 0.6637, 0.9817], ["C", "2a", 0.1144, 0.5228, 0.2799], ["C", "2a", 0.1398, 0.1353, 0.4063], ["C", "2a", 0.1492, 0.438, 0.1969], ["C", "2a", 0.1754, 0.8338, 0.1087], ["C", "2a", 0.2073, 0.234, 0.48], ["C", "2a", 0.2605, 0.0997, 0.3184], ["C", "2a", 0.2672, 0.7559, 0.0253], ["C", "2a", 0.2833, 0.9323, 0.1821], ["C", "2a", 0.2917, 0.5989, 0.3052], ["C", "2a", 0.3534, 0.4586, 0.1664], ["C", "2a", 0.402, 0.302, 0.4712], ["C", "2a", 0.4507, 0.5644, 0.2373], ["C", "2a", 0.4553, 0.1705, 0.3126], ["C", "2a", 0.4752, 0.7694, 0.6132], ["O", "2a", 0.1906, 0.3391, 0.8179], ["F", "2a", 0.0509, 0.5712, 0.5821], ["F", "2a", 0.0837, 0.2647, 0.5623], ["F", "2a", 0.2843, 0.8357, 0.6232], ["F", "2a", 0.419, 0.6478, 0.7712], ["F", "2a", 0.4684, 0.3971, 0.5446]]}}, "measured": ["Measured at 223 K: a = 6.103 Å, b = 9.886 Å, c = 12.228 Å and β = 95.33° (Niemeyer et al., Dalton Transactions, 2009; COD 7001249). The relaxed volume is 7.5% smaller. In the measured cell, the relaxed fractional coordinates put the farthest atom 0.60 Å from its measured place."], "notes_on_the_results": {"notes": ["DFT reaches this structure both by itself and after a learned potential has taken the relaxation's first steps. No distortion of lower symmetry was looked for, except any that an order of spins or orbitals brings, so the crystal may be unstable against one.", "The crystal's relaxation moved far from the starting structure.", "Its volume ends 8% smaller than in the measured structure from which it began. The calculation leaves out thermal and zero-point expansion.", "The strongest bonds, judged by their lengths, form separate FeC₁₇ONH₁₀F₅ groups, and the shortest contact between those is H–H at 2.08 Å. Between atoms other than H it is F–F at 2.71 Å.", "The formation energy is relative to N₂ molecules, H₂ molecules, ferromagnetic bcc Fe, graphite, O₂ molecules and F₂ molecules.", "No moments survive from a start with parallel spins.", "The band gap is indirect, from the zone-boundary point k = (0, 0.5, 0.5) to the zone-boundary point k = (0, 0, 0.5). The least direct gap lies at the zone-boundary point k = (0, 0, 0.5). Here k is in the reciprocal axes of the conventional cell.", "In our tests on crystals of molecules, so narrow a gap in r²SCAN+rVV10 was typically 40 to 50% narrower than HSE06's."]}, "run_times": {"relaxation_and_ground_state": ["The learned potential PET-OMat, first guess at the structure, which DFT may not use (70 atoms): 35 s on 4 vCPUs (AMD EPYC).", "r²SCAN+rVV10 single point, 2 runs (70 atoms, 16 k-points, spin-polarised): 40 to 50 s each on 16 vCPUs (Intel Xeon).", "r²SCAN+rVV10 relaxation, 4 runs (70 atoms): from 21 s (16 k-points, 2 steps) to 1.8 min (16 k-points, 17 steps) on 16 vCPUs, summing to 3.5 min.", "r²SCAN+rVV10 single point with band energies, 2 runs (70 atoms, 16 k-points): 37 s (bands at 31 k-points) and 94 s (bands at 69 k-points) on 16 vCPUs.", "Together these used 2.0 vCPU-hours."]}}